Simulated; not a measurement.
{"formula": "Ba4Cu3Zn", "space_group": "Pmm2", "property": "Bader charges", "method": {"name": "r²SCAN, with Bader's analysis of the density", "program": "our DFT code", "known_error": "In our tests on over 100 crystals, our DFT code's and VASP's mean charges of an element differed by 0.01 e in the median, and by about 0.3 e at most, in perchlorates, where our DFT code's match a calculation with all the electrons."}, "notes": ["Sites are numbered by element in the order of the structure's list, and are given only where an element's atoms differ by 0.05 e or more.", "A Bader charge is not an oxidation state: in a salt it's usually smaller, and in an alloy it also counts how the atoms share the space.", "Our own script averages the atoms' charges, and gives any maximum of the density on a bond between two like atoms of a non-metal or metalloid to those atoms.", "Electrons between the atoms, as in an electride, count as an atom's unless the density has a maximum there."], "values": {"mean_charges_e": {"Ba": 0.97, "Cu": -1.0, "Zn": -0.89}, "charges_of_unlike_sites_e": {"Cu1": -0.97, "Cu2": -1.06, "Cu3": -0.96}, "mean_basin_volumes_Å3": {"Ba": 38.4, "Cu": 32.4, "Zn": 34.2}}, "structure": {"cell": {"a": 4.45, "b": 4.448, "c": 14.404}, "sites": [["Ba", "1a", 0, 0, 0], ["Ba", "1b", 0, 0.5, 0.4895], ["Ba", "1c", 0.5, 0, 0.7296], ["Ba", "1d", 0.5, 0.5, 0.2368], ["Cu", "1a", 0, 0, 0.3262], ["Cu", "1b", 0, 0.5, 0.8267], ["Cu", "1c", 0.5, 0, 0.4001], ["Zn", "1d", 0.5, 0.5, 0.9066]], "relaxed_in": "r²SCAN", "starting_structure": "a calculated one from the Alexandria database"}, "ground_state": {"method": "r²SCAN", "program": "our DFT code", "energy_above_hull_meV_per_atom": 50, "magnetic_order": "none"}, "run_times": {"this_property": ["Our DFT code, r²SCAN single point with Bader charges (8 atoms, 324 k-points): 83 s on 4 vCPUs (AMD EPYC)."]}}